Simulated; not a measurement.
{"formula": "Na3Ca2USe6", "space_group": "C2/m", "property": "effective masses", "method": {"name": "r²SCAN+rVV10 without spin–orbit coupling or phonons, as the bare bands' conductivity masses, averaged over each edge's carriers at 300 K", "program": "The DFT code and BoltzTraP2 26.3.1"}, "notes": ["A carrier's mass is the harmonic mean over directions.", "The distance to the next band is the least at one k-point, among the states within 0.1 eV of the edge.", "The masses are averaged over magnetic domains.", "The moments are held in their order, which a real crystal may have lost at 300 K. Another order, even of nearly the same energy, can halve or double a heavy mass.", "Values are capped at 50 mₑ. A heavier mass is only rough, and the interpolation's noise can make it far too light.", "In reality an actinide's 5f bands are much changed by spin–orbit coupling and by correlation, which are left out, so the figures for any edge that is made of them are only a rough guide.", "The remaining notes are on the crystal's structure and ground state.", "A partly filled 5f shell has several states in r²SCAN, and a calculation can end in one that is up to 0.1 eV per atom above the lowest, with another gap and another ranking of the magnetic orders.", "The ground state's moments on uranium are the spins alone, without the orbital moments that spin–orbit coupling brings. The real moments on uranium, and their order, may be quite different, or they may vanish.", "r²SCAN puts the filled 5f levels of uranium too high and the empty ones too low, so the real gap may be much wider than r²SCAN's.", "With spin–orbit coupling a gap in r²SCAN+rVV10 is usually too narrow, so it needn't be nearer the real one than the gap without.", "r²SCAN+rVV10 can choose the wrong magnetic order, or give one to a crystal that really has none."], "caution": "Some of these results are doubtful; see the notes after them.", "structure": {"cell": {"a": 7.2, "b": 12.471, "c": 7.23, "beta": 109.48}, "sites": [["Na", "2a", 0, 0, 0], ["Na", "4g", 0, 0.3306, 0], ["Ca", "4h", 0, 0.1665, 0.5], ["U", "2d", 0, 0.5, 0.5], ["Se", "4i", 0.2629, 0, 0.7313], ["Se", "8j", 0.2358, 0.3421, 0.7342]], "relaxed_in": "r²SCAN+rVV10", "starting_structure": "a calculated one from the Alexandria database"}, "values": {"electron_mass_mₑ": 6.6, "electron_masses_by_direction_mₑ": {"along b": 3.8, "at 5° from the normal to the bc plane": 8.6, "at 5° from c": 14}, "electron_density_of_states_mass_mₑ": 7.2, "effective_density_of_conduction_states_at_300_K_per_cm3": 4.9e+20, "distance_to_the_next_conduction_band_of_its_spin_eV": 0.0, "hole_mass_mₑ": "over 50", "hole_masses_by_direction_mₑ": {"at 9° from the normal to the bc plane": "over 50", "at 9° from c": "over 50", "along b": "over 50"}, "hole_density_of_states_mass_mₑ": 23, "effective_density_of_valence_states_at_300_K_per_cm3": 2.7e+21, "distance_to_the_next_valence_band_of_its_spin_eV": 0.21}, "ground_state": {"method": "r²SCAN+rVV10", "program": "dft", "energy_above_hull_meV_per_atom": 0, "magnetic_order": "antiferromagnetic"}, "notes_on_the_results": {"notes": ["Holes: 1100 mₑ at 9° from the normal to the bc plane, 2100 at 9° from c and 2400 along b, with a harmonic mean of 1600. Their density-of-states mass, with all bands and valleys, is 22.7 mₑ. At the edge's own wavevector, the next band of its spin lies 0.32 eV lower. Among the states within 0.1 eV of the edge, that vertical distance falls to about 0.21 eV.", "HSE06 puts a band edge in another valley, so the masses may differ from these.", "The magnetic cell is twice as large as the crystal's primitive cell. That folds the bands, so the next band can be the same one, brought from another wavevector.", "The remaining notes are on the crystal's structure and ground state.", "The ground state's band edges weren't searched for again with spin–orbit coupling, so its gap with that may be too wide."], "on_the_method": {"known_error": "We have no test on magnets or on bands as narrow as its electrons' and holes', whose masses depend strongly on the functional, and whose real carriers often hop as small polarons."}}, "run_times": {"this_property": ["r²SCAN+rVV10 single point with band energies, 6 runs (24 atoms, 90 k-points, spin-polarised): from 72 s (bands at 56 k-points) to 5.8 min (bands at 320 k-points) on 16 vCPUs (Intel Xeon), summing to 19 min.", "BoltzTraP2, band interpolation and Boltzmann transport (24 atoms, 22 bands, 352 irreducible k-points): 7 s on 4 vCPUs (AMD EPYC).", "Together these used 5.2 vCPU-hours."]}}